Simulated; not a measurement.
{"series": "Binding of L, with a charge of 0, to give V(IV) with 1 × L, at a net charge of +2", "what_changes": "the ligand L", "about": "These values are gathered from the members' own records, and the series may have further members that aren't given here. A pair of members is compared in the methods that have both. The methods disagree on it if two put it in opposite orders, each by more than any stated margin, and it's otherwise too close to tell if one is within that margin. Signs are counted likewise. A percentage is null where the mean size is within the margin. Agreement between methods doesn't show that they're right.", "quantities": [{"quantity": "log₁₀ K of binding, with 12 outer waters", "methods_and_checks": ["Single points in def2-TZVPD and SMD water, with any CCSD(T) in a local approximation (DLPNO) and near its basis limit, on B3LYP-D4's structures and vibrations of the lowest forms that a learned potential proposed, at 25 °C. Any CCSD(T) has ωB97M-V's outer waters. All methods share their arrangements, which scatter by about 6 kJ/mol a solute, so small differences between members may be chance. Against 553 binding constants that were measured, or follow from measured constants, ωB97M-V's values with 12 outer waters were 2.5 powers of ten off on average (50% of their mean size), with a mean error of +1.8. The other methods' average misses were: PBE0-D3(BJ) 3.3, r²SCAN-D4 2.9, CCSD(T) 2.5 (on 131). Between like-charged cases that differ only in the ion or the ligand, the 2741 changes were off by 67% of their measured mean size, and 92% of the 1754 of a power of ten or more had the right sign. Within one oxidation state, the 2708 changes were off by 67% of their measured mean size, and 92% of the 1736 of a power of ten or more had the right sign. The check of ωB97M-V, whose marks were 2 powers of ten, 50% and 85%, was missed."], "members": [{"member": "ammonia, as NH₃", "note": "[VO(H₂O)₅]²⁺ + NH₃ ⇌ [VO(NH₃)(H₂O)₄]²⁺ + H₂O. Its record lists a doubt.", "ωB97M-V": 5.5, "PBE0-D3(BJ)": 5.9, "r²SCAN-D4": 5.2}, {"member": "hydroxylamine, as NH₂OH", "note": "[VO(H₂O)₅]²⁺ + NH₂OH ⇌ [VO(NH₂OH)(H₂O)₄]²⁺ + H₂O. Its record lists a doubt.", "ωB97M-V": 3.4, "PBE0-D3(BJ)": 4.2, "r²SCAN-D4": 4.4}], "agreement": {"margin": 0.5, "all methods": {"on_each_member's_sign": {"agree": 2, "disagree": 0}, "on_each_pair's_order": {"agree": 1, "disagree": 0}}, "PBE0-D3(BJ) against ωB97M-V": {"on_each_member's_sign": {"agree": 2, "disagree": 0}, "on_each_pair's_order": {"agree": 1, "disagree": 0}, "mean_difference": 0.6, "mean_absolute_difference_as_percent_of_the_mean_size": 13.5, "mean_absolute_difference_in_changes_between_members_as_percent_of_their_mean_size": 19.0}, "r²SCAN-D4 against ωB97M-V": {"on_each_member's_sign": {"agree": 2, "disagree": 0}, "on_each_pair's_order": {"agree": 1, "disagree": 0}, "mean_difference": 0.35, "mean_absolute_difference_as_percent_of_the_mean_size": 14.6, "mean_absolute_difference_in_changes_between_members_as_percent_of_their_mean_size": 61.9}}}, {"quantity": "log₁₀ K of binding, with no outer waters", "methods_and_checks": ["Single points in def2-TZVPD and SMD water, with any CCSD(T) in a local approximation (DLPNO) and near its basis limit, on B3LYP-D4's structures and vibrations of the lowest forms that a learned potential proposed, at 25 °C. Each species' form was chosen by ωB97M-V, allowing for outer waters, and so needn't be its lowest without them, or in another method. Against 553 binding constants that were measured, or follow from measured constants, ωB97M-V's values with no outer waters were 9.3 powers of ten off on average (185% of their mean size), with a mean error of +9.3. The other methods' average misses were: PBE0-D3(BJ) 10.0, r²SCAN-D4 10.1, LC-ωPBE-D3(BJ) 10.4, CCSD(T) 9.1 (on 188). Between like-charged cases that differ only in the ion or the ligand, the 2741 changes were off by 121% of their measured mean size, and 93% of the 1754 of a power of ten or more had the right sign. Within one oxidation state, the 2708 changes were off by 120% of their measured mean size, and 93% of the 1736 of a power of ten or more had the right sign. The check of ωB97M-V, whose marks were 2 powers of ten, 50% and 85%, was missed."], "members": [{"member": "ammonia, as NH₃", "note": "[VO(H₂O)₅]²⁺ + NH₃ ⇌ [VO(NH₃)(H₂O)₄]²⁺ + H₂O. Its record lists a doubt.", "ωB97M-V": 6.5, "PBE0-D3(BJ)": 7.3, "r²SCAN-D4": 6.7, "LC-ωPBE-D3(BJ)": 7.4}, {"member": "hydroxylamine, as NH₂OH", "note": "[VO(H₂O)₅]²⁺ + NH₂OH ⇌ [VO(NH₂OH)(H₂O)₄]²⁺ + H₂O. Its record lists a doubt.", "ωB97M-V": 5.3, "PBE0-D3(BJ)": 6.6, "r²SCAN-D4": 7.2, "LC-ωPBE-D3(BJ)": 6.0}], "agreement": {"margin": 0.5, "all methods": {"on_each_member's_sign": {"agree": 2, "disagree": 0}, "on_each_pair's_order": {"agree": 0, "disagree": 0, "too_close_to_tell": 1}}, "PBE0-D3(BJ) against ωB97M-V": {"on_each_member's_sign": {"agree": 2, "disagree": 0}, "on_each_pair's_order": {"agree": 1, "disagree": 0}, "mean_difference": 1.05, "mean_absolute_difference_as_percent_of_the_mean_size": 17.8, "mean_absolute_difference_in_changes_between_members_as_percent_of_their_mean_size": 41.7}, "r²SCAN-D4 against ωB97M-V": {"on_each_member's_sign": {"agree": 2, "disagree": 0}, "on_each_pair's_order": {"agree": 0, "disagree": 0, "too_close_to_tell": 1}, "mean_difference": 1.05, "mean_absolute_difference_as_percent_of_the_mean_size": 17.8, "mean_absolute_difference_in_changes_between_members_as_percent_of_their_mean_size": 141.7}, "LC-ωPBE-D3(BJ) against ωB97M-V": {"on_each_member's_sign": {"agree": 2, "disagree": 0}, "on_each_pair's_order": {"agree": 1, "disagree": 0}, "mean_difference": 0.8, "mean_absolute_difference_as_percent_of_the_mean_size": 13.6, "mean_absolute_difference_in_changes_between_members_as_percent_of_their_mean_size": 16.7}}}, {"quantity": "the product's shortest bond from the centre to that ligand, in Å", "methods_and_checks": ["B3LYP-D4 in C-PCM water, with no outer waters. Each species' form was chosen by ωB97M-V, allowing for outer waters, and so needn't be its lowest without them, or in another method."], "members": [{"member": "ammonia, as NH₃", "note": "In [VO(NH₃)(H₂O)₄]²⁺.", "B3LYP-D4": 2.1}, {"member": "hydroxylamine, as NH₂OH", "note": "In [VO(NH₂OH)(H₂O)₄]²⁺.", "B3LYP-D4": 1.936}]}]}